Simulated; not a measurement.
{"formula": "Cu2ZnAl2", "space_group": "Pmmn", "property": "relaxed structure and formation energy", "method": {"name": "r²SCAN", "program": "dft", "known_error": "On alloys and other crystals with few anions or none in our tests, it missed measured formation enthalpies by 0.05 eV per atom and volumes by 1.5% on average. Its competing phases and elements may have used any of our builds. Put on one zero, their energies agreed within 0.13 meV per atom in nine of ten, but about one magnetic run in fifty ended in another state."}, "notes": ["A learned potential took the relaxation's first steps, and DFT finished it. No distortion of lower symmetry was looked for, except any that an order of spins or orbitals brings, so the crystal may be unstable against one.", "The hull is built from a list of measured and predicted phases of these elements, in the same method. Most of those were relaxed by a learned potential and then loosely by DFT, which in a few left the potential's cell as it was.", "In our tests the cohesive energies of 22 transition metals missed by 0.4 eV per atom on average, and a compound carries its elements' errors in proportion.", "The states at the Fermi level are averaged over about 0.1 eV.", "A label such as Cu1 counts that element's sites, in the structure's order.", "The formation energy is relative to fcc Cu, hcp Zn and fcc Al."], "values": {"formation_energy_eV_per_atom": -0.176, "energy_above_hull_meV_per_atom": 25, "cohesive_energy_eV_per_atom": 3.46, "band_gap_eV": 0.0, "states_at_fermi_level_per_eV_per_atom": 0.23, "unenhanced_sommerfeld_coefficient_mJ_per_K2_per_mol_of_atoms": 0.54, "density_g_per_cm3": 5.69, "volume_Å3_per_atom": 14.38, "magnetic_order": "none", "dimensions_of_bonding": 3, "is_polar": false, "nearest_neighbours_Å": {"Cu–Al": 2.46, "Cu–Zn": 2.46}, "neighbours": {"Cu1": "4 Zn (2 at 2.50 and 2 at 2.59 Å), 4 Al (2 at 2.51 and 2 at 2.59 Å) and 5 Cu (1 at 2.84 and 4 at 2.88 Å)", "Cu2": "2 Zn at 2.46 Å, 6 Al (2 at 2.46, 2 at 2.47 and 2 at 2.49 Å) and 1 Cu at 2.84 Å", "Zn": "6 Cu (2 at 2.46, 2 at 2.50 and 2 at 2.59 Å) and 5 Al (1 at 2.80 and 4 at 2.88 Å)", "Al1": "4 Cu (2 at 2.47 and 2 at 2.49 Å), 1 Zn at 2.80 Å and 5 Al (1 at 2.81 and 4 at 2.88 Å)", "Al2": "6 Cu (2 at 2.46, 2 at 2.51 and 2 at 2.59 Å), 1 Al at 2.81 Å and 4 Zn at 2.88 Å"}, "lowest_mixture_of_other_formulas": [{"formula": "Cu3ZnAl4", "space_group": "R-3m", "share_of_atoms": 0.523, "formation_energy_eV_per_atom": -0.21, "structure_is_from": "our own calculations"}, {"formula": "CuAl", "space_group": "C2/m", "share_of_atoms": 0.277, "formation_energy_eV_per_atom": -0.238, "structure_is_from": "the Materials Project"}, {"formula": "Cu17Zn35", "space_group": "P1", "share_of_atoms": 0.2, "formation_energy_eV_per_atom": -0.115, "structure_is_from": "the Materials Project"}], "energy_above_that_mixture_meV_per_atom": 23}, "structure": {"origin_choice": 2, "cell": {"a": 4.084, "b": 4.066, "c": 8.664}, "sites": [["Cu", "2a", 0.25, 0.25, 0.0082], ["Cu", "2a", 0.25, 0.25, 0.3361], ["Zn", "2b", 0.25, 0.75, 0.1763], ["Al", "2b", 0.25, 0.75, 0.4989], ["Al", "2b", 0.25, 0.75, 0.8228]], "relaxed_in": "r²SCAN", "before_relaxation": {"source": "a calculated one from the Alexandria database", "space_group": "Pmmn", "origin_choice": 2, "cell": {"a": 4.088, "b": 4.115, "c": 8.818}, "sites": [["Cu", "2a", 0.25, 0.25, 0.0076], ["Cu", "2a", 0.25, 0.25, 0.338], ["Zn", "2b", 0.25, 0.75, 0.1793], ["Al", "2b", 0.25, 0.75, 0.4972], ["Al", "2b", 0.25, 0.75, 0.8218]]}}, "notes_on_the_results": {"notes": ["The crystal lies 25 meV per atom above another structure of this formula, one from our own calculations in space group P-3m1. That structure has a formation energy of −0.200 eV per atom and 14.4 Å³ per atom, and is listed with 5 atoms in its primitive cell. On its own mesh of k-points, that structure's gap is zero in r²SCAN.", "The relaxed crystal is itself among the listed phases, one from Alexandria.", "No lower state came from starting with parallel spins."]}, "run_times": {"relaxation_and_ground_state": ["The learned potential PET-MAD, first guess at the structure, which DFT may not use (10 atoms): 15 s on 4 vCPUs (AMD EPYC).", "r²SCAN single point, 5 runs (10 atoms): from 7 s (64 k-points, spin-polarised) to 27 s (600 k-points) on 4 vCPUs, summing to 83 s.", "r²SCAN relaxation, 2 runs (10 atoms, 5 steps): 41 s (600 k-points) and 44 s (294 k-points) on 4 vCPUs (Intel Xeon).", "r²SCAN single point with band energies (10 atoms, 294 k-points, bands at 275 k-points): 89 s on 4 vCPUs (AMD EPYC 7R43).", "Together these used 18 vCPU-minutes."]}}